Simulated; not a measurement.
{"formula": "Na5H7S4O18", "space_group": "P-1", "property": "spin–orbit splittings at the band edges", "method": {"name": "r²SCAN with spin–orbit coupling", "program": "dft", "known_error": "In our tests on 11 semiconductors with no atom heavier than tellurium, r²SCAN's split-off energies were typically 5% under the measured ones (in Carrier and Wei, arXiv:cond-mat/0403409), while its gaps are usually too narrow, and its spin splittings have had only one test against measurement (Sakano et al., arXiv:1205.3005)."}, "notes": ["The bands, and so the gap, were made self-consistent with spin–orbit coupling, with no atom moved.", "The crystal has an inversion, which with time reversal keeps every level twofold, so no band's spins are split.", "Coordinates of k are in the reciprocal axes of the conventional cell.", "The remaining notes are on the crystal's structure and ground state.", "The gap in r²SCAN is typically 20 to 30% too narrow, by our tests."], "structure": {"cell": {"a": 5.763, "b": 7.045, "c": 9.62, "alpha": 102.63, "beta": 98.74, "gamma": 99.98}, "sites": [["Na", "1a", 0, 0, 0], ["Na", "2i", 0.137, 0.1787, 0.3944], ["Na", "2i", 0.3591, 0.2537, 0.8063], ["H", "1f", 0.5, 0, 0.5], ["H", "2i", 0.0398, 0.6652, 0.0861], ["H", "2i", 0.1533, 0.3977, 0.0582], ["H", "2i", 0.2838, 0.5654, 0.6211], ["S", "2i", 0.2529, 0.6961, 0.3761], ["S", "2i", 0.404, 0.789, 0.8243], ["O", "2i", 0.0737, 0.8182, 0.4007], ["O", "2i", 0.1039, 0.3043, 0.9635], ["O", "2i", 0.2299, 0.5331, 0.4489], ["O", "2i", 0.2247, 0.9007, 0.7793], ["O", "2i", 0.2502, 0.6188, 0.2213], ["O", "2i", 0.3107, 0.568, 0.7272], ["O", "2i", 0.3612, 0.1359, 0.2059], ["O", "2i", 0.4093, 0.7663, 0.9702], ["O", "2i", 0.4968, 0.1683, 0.5594]], "relaxed_in": "r²SCAN", "starting_structure": "a guess, made by putting other elements into another crystal's structure, and relaxing or resizing it with learned potentials"}, "values": {"r²SCAN_gap_without_the_coupling_eV": 6.19, "r²SCAN_gap_with_the_coupling_eV": 6.19, "valence_top_at": "near k = (0, 0.08, −0.42)", "conduction_bottom_at": "Γ", "valence_spin_splitting_meV": 0, "valence_spin_splitting_coefficient_α_eV_Å": 0, "conduction_spin_splitting_meV": 0, "conduction_spin_splitting_coefficient_α_eV_Å": 0}, "ground_state": {"method": "r²SCAN", "program": "dft", "energy_above_hull_meV_per_atom": 4, "magnetic_order": "none"}, "notes_on_the_results": {"notes": ["Without the coupling, neither edge is a threefold level that lies clear of the other bands, so no split-off energy is given."]}, "run_times": {"this_property": ["r²SCAN+SOC single point with band energies (34 atoms, 30 k-points, with a search for the band edges over many further k-points): 13 s on 16 vCPUs (AMD EPYC)."]}}